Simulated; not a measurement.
{"material": "P6₃/mmc MnAs(10-11) on P6₃/mmc Hf(0001)", "family": "joints between two conductors", "design": {"substrate": "Hf", "film": "MnAs", "fit": 1}, "method": "One abrupt interface between two stoichiometric slabs in vacuum, at 0 K, with the film strained to the substrate. Indices are on the axes of each space group's standard setting. Each crystal was relaxed beforehand in r²SCAN+rVV10 in VASP. The learned potential PET-MAD ranked its faces and endings, and with D3 chose the arrangement, and but for magnetic metals and some other magnets set the film's thinning and inner displacements and each slab's far face, which DFT holds as they are. r²SCAN+rVV10 in our DFT code (PAW, 480 eV, dipole correction) relaxed up to 6 Å on each side of the interface, and the same atoms of each slab alone, for up to three pairs of endings. The values are those of the pair with the highest work of separation less the cost of its two cuts, which is the potential's less what the bare slabs gain in DFT.", "check_against_measurements": {"summary": "The works were compared with published values for 30 pairs. The 6 pairs of solid elements, whose values rest on estimated surface energies, were 0.27 J/m² off (root mean square), but the 24 of a metal on a carbide, nitride or boride, mostly measured as liquid drops and then raised by 28% (the median by which the solid metals' calculated surface energies exceed their liquids' measured surface tensions), were 1.3 J/m² too high on average, and their differences hardly beat predicting none (1.15 against 1.26 J/m²). The work functions of 41 faces, nearly all of elements, were 0.31 eV off, and 0.11 eV too low on average. Works between other compounds, and the distance, are unchecked. About a fifth of the library was added after this comparison: most of its magnets, ordered alloys and semimetals, every crystal of over 24 atoms, and those with Pr, Nd or a noble gas.", "properties": {"work of separation": {"bar": "missed, with an error in a change of 1.18 J/m², against a bar of 0.45 and 1.44 for predicting no change", "least_change_taken_as_resolved": "1.45 J/m²"}, "contact potential": {"bar": "missed, with an error in a change of 0.41 eV, against a bar of 0.30 and 0.82 for predicting no change", "least_change_taken_as_resolved": "0.45 eV"}}}, "warnings": ["r²SCAN often makes a magnetic metal's moments too large, as it may MnAs's.", "Nothing tests how far the two crystals would react in time, or whether this interface could be grown. Other faces, endings or oxygen contents can give very different values."], "substrate": {"formula": "Hf", "space_group": "P6_3/mmc", "lattice_lengths_A": [3.183, 3.183, 5.022], "face": "(0001)", "cells_in_the_ending": 1, "outer_planes_before_relaxing": "Hf, Hf at 2.5 Å", "bare_work_function_eV": 4.61}, "film": {"formula": "MnAs", "space_group": "P6_3/mmc", "lattice_lengths_A": [3.736, 3.736, 5.686], "face": "(10-11)", "cells_in_the_ending": 1, "outer_planes_before_relaxing": "MnAs, As at 0.5 Å, Mn at 1.6 Å, MnAs at 2.9 Å", "on_the_relaxed_bare_face": "each element's outermost atom lies at a depth of 0.0 Å for As and 0.4 Å for Mn", "note": "The lattice lengths are the unstrained crystal's, and the bare levels the strained film's.", "bare_work_function_eV": 4.88}, "fit": "3 cells of MnAs(10-11) on 8 of Hf(0001), with [01-1-1] along [5-4-10], in 70.2 Å² and 100 atoms; the film is strained by −1.6% and −2.7% in the plane and +2.4% along its normal", "values": {"work_of_separation_J_per_m2": 3.42, "shortest_distance_across_A": 2.56, "contact_potential_eV": 0.27}, "standard_errors": {}, "definitions": {"work_of_separation_J_per_m2": "The energy to part the interface into two relaxed slabs, with the film still strained.", "shortest_distance_across_A": "The shortest distance between an atom of the substrate and one of the film.", "contact_potential_eV": "The film's work function less the substrate's, on the bare faces that join."}, "search": ["the learned potential PET-MAD, with D3's dispersion, relaxed 32 placings of 2 pairs of endings, and has a work of separation of 3.77 J/m² for this one", "Hf ends, before relaxing and in one cell of its face, in Hf, Hf at 2.5 Å", "MnAs ends, before relaxing and in one cell of its face, in MnAs, As at 0.5 Å, Mn at 1.6 Å, MnAs at 2.9 Å", "the potential has no spin, and was given V in place of Mn", "in the search, magnetic MnAs kept its bulk's structure throughout"], "other_endings": ["in the same DFT with MnAs ending in Mn, MnAs at 1.3 Å, As at 1.6 Å, Mn at 2.8 Å, which ranks 0.35 J/m² behind: contact potential −1.19 eV and work of separation 3.02 J/m², with a bare work function of 3.42 eV for MnAs and Mn–Hf nearest across (its joined cell's furthest atom, of Mn, moved 0.68 Å)"], "bonding": "shortest distance across 2.56 Å (As–Hf, the film's atom first); contacts within 1.17 times their covalent radii and 0.7 Å of both atoms' shortest: As–Hf 19.9 per nm² at 2.56–2.92 Å, Mn–Hf 5.7 per nm² at 2.79–2.93 Å", "magnetism": ["bulk MnAs is ferromagnetic, with 3.8 µB on Mn and 3.6 µB for each formula unit, which came lowest from 6 collinear starts in VASP's r²SCAN before it was relaxed, by 61 meV for each magnetic atom; longer and non-collinear orders weren't tried, and the real crystal's may differ", "in our DFT code's spheres, which differ from VASP's, its magnetic atoms nearest the interface have 3.1 to 3.3 µB on Mn, against 3.6 µB on Mn at the bare face; inside the slab they have 3.6 µB on Mn", "with spins started as in the bulk, the joined cell has 102.0 µB, and its parts 109.5"], "moments_of_the_structures_atoms_bohr_magnetons": [-0.37, 0.03, 0.0, -0.0, -0.09, -0.37, 0.03, 0.01, 0.03, -0.05, -0.37, 0.03, 0.0, 0.01, -0.0, -0.37, 0.03, 0.01, -0.0, -0.0, -0.37, 0.03, 0.02, 0.01, -0.01, -0.37, 0.03, 0.01, 0.0, 0.0, -0.37, 0.03, 0.01, 0.02, -0.07, -0.37, 0.03, -0.01, -0.02, -0.09, 4.19, -0.16, 3.7, -0.13, 3.57, -0.17, 3.59, -0.16, 3.61, -0.16, 3.57, -0.17, 3.51, -0.18, 3.51, -0.15, 3.55, -0.14, 3.3, -0.12, 4.19, -0.16, 3.7, -0.13, 3.58, -0.17, 3.59, -0.16, 3.61, -0.16, 3.57, -0.16, 3.56, -0.16, 3.63, -0.15, 3.52, -0.09, 3.25, -0.07, 4.19, -0.16, 3.7, -0.13, 3.58, -0.17, 3.59, -0.16, 3.62, -0.15, 3.58, -0.16, 3.57, -0.16, 3.61, -0.14, 3.56, -0.1, 3.12, -0.08], "structure": {"cell_A": [[-1.591, 8.269, 0.0], [-7.957, -2.756, 0.0], [0.0, 0.0, 38.4]], "symbols": "Hf Hf Hf Hf Hf Hf Hf Hf Hf Hf Hf Hf Hf Hf Hf Hf Hf Hf Hf Hf Hf Hf Hf Hf Hf Hf Hf Hf Hf Hf Hf Hf Hf Hf Hf Hf Hf Hf Hf Hf Mn As Mn As Mn As Mn As Mn As Mn As Mn As Mn As Mn As Mn As Mn As Mn As Mn As Mn As Mn As Mn As Mn As Mn As Mn As Mn As Mn As Mn As Mn As Mn As Mn As Mn As Mn As Mn As Mn As Mn As", "substrate_atoms": 40, "positions_from_the_learned_potential_A": [[-4.78, 0.92, 6.56], [-6.37, 1.84, 8.98], [-4.77, 0.92, 11.54], [-6.44, 1.89, 14.09], [-5.04, 1.11, 16.59], [-6.37, 3.67, 6.56], [-7.96, 4.59, 8.98], [-6.37, 3.68, 11.54], [-7.87, 4.61, 14.1], [-6.24, 3.95, 16.9], [-1.59, 0.92, 6.56], [-3.18, 1.84, 8.98], [-1.59, 0.92, 11.54], [-3.18, 1.79, 14.08], [-1.67, 0.8, 16.53], [-3.19, 3.67, 6.56], [-4.77, 4.59, 8.98], [-3.18, 3.68, 11.54], [-4.78, 4.49, 14.07], [-3.26, 3.68, 16.64], [-4.78, 6.43, 6.56], [-4.77, -0.92, 8.98], [-4.77, 6.43, 11.54], [-4.85, -0.85, 14.03], [-4.67, 6.56, 16.2], [-6.37, -1.84, 6.56], [-7.96, -0.92, 8.98], [-6.37, -1.84, 11.54], [-7.94, -0.94, 14.09], [-6.37, -1.89, 16.66], [-7.96, 0.92, 6.56], [-1.59, 4.59, 8.98], [-7.96, 0.92, 11.54], [-1.64, 4.55, 14.07], [-8.09, 0.76, 16.59], [-1.59, 6.43, 6.56], [-3.18, 7.35, 8.98], [-1.59, 6.43, 11.54], [-3.07, 7.37, 13.95], [-1.38, 6.35, 16.55], [-5.32, 5.53, 31.84], [-1.67, 8.18, 30.64], [-2.53, -0.66, 30.4], [-3.39, 5.2, 30.16], [-1.32, 1.43, 28.96], [-2.44, -0.51, 27.76], [-3.31, 5.35, 27.52], [-5.76, 4.77, 27.28], [-2.1, 7.43, 26.08], [-3.22, 5.49, 24.88], [-5.68, 4.92, 24.64], [-1.76, 0.67, 24.4], [-4.47, 7.0, 23.2], [-5.59, 5.06, 22.0], [-1.68, 0.81, 21.76], [-2.54, 6.67, 21.53], [-3.66, 4.73, 20.33], [-1.6, 0.95, 19.13], [-2.46, 6.81, 18.89], [-4.91, 6.24, 18.65], [-6.91, -0.9, 31.84], [-3.26, 1.75, 30.64], [-5.71, 1.18, 30.4], [-4.98, -1.23, 30.16], [-4.51, 3.26, 28.96], [-5.63, 1.32, 27.76], [-4.9, -1.09, 27.52], [-7.35, -1.66, 27.28], [-3.69, 1.0, 26.08], [-4.81, -0.94, 24.88], [-7.27, -1.52, 24.64], [-4.94, 2.51, 24.4], [-6.06, 0.57, 23.2], [-7.18, -1.37, 22.0], [-4.86, 2.65, 21.76], [-4.13, 0.24, 21.53], [-5.25, -1.7, 20.33], [-4.78, 2.79, 19.13], [-4.05, 0.38, 18.89], [-6.5, -0.19, 18.65], [-2.14, 3.69, 31.84], [-6.44, 3.59, 30.64], [-8.89, 3.02, 30.4], [-8.16, 0.61, 30.16], [-7.69, 5.1, 28.96], [-8.81, 3.16, 27.76], [-8.08, 0.75, 27.52], [-2.57, 2.94, 27.28], [-6.88, 2.83, 26.08], [-8.0, 0.89, 24.88], [-2.49, 3.08, 24.64], [-8.13, 4.34, 24.4], [-1.29, 5.16, 23.2], [-2.41, 3.22, 22.0], [-8.05, 4.49, 21.76], [-7.31, 2.08, 21.53], [-8.43, 0.14, 20.33], [-7.96, 4.63, 19.13], [-7.23, 2.22, 18.89], [-1.73, 4.4, 18.65]], "relaxed_positions_A": [[-4.78, 0.92, 6.56], [-6.37, 1.84, 8.98], [-4.77, 0.92, 11.54], [-6.39, 1.91, 14.12], [-4.85, 1.0, 16.53], [-6.37, 3.67, 6.56], [-7.96, 4.59, 8.98], [-6.37, 3.68, 11.54], [-7.89, 4.63, 14.1], [-6.31, 3.78, 16.7], [-1.59, 0.92, 6.56], [-3.18, 1.84, 8.98], [-1.59, 0.92, 11.54], [-3.16, 1.85, 14.12], [-1.6, 0.85, 16.58], [-3.19, 3.67, 6.56], [-4.77, 4.59, 8.98], [-3.18, 3.68, 11.54], [-4.77, 4.56, 14.11], [-3.17, 3.73, 16.6], [-4.78, 6.43, 6.56], [-4.77, -0.92, 8.98], [-4.77, 6.43, 11.54], [-4.83, -0.88, 14.07], [-4.68, 6.59, 16.36], [-6.37, -1.84, 6.56], [-7.96, -0.92, 8.98], [-6.37, -1.84, 11.54], [-7.92, -0.93, 14.11], [-6.32, -1.87, 16.64], [-7.96, 0.92, 6.56], [-1.59, 4.59, 8.98], [-7.96, 0.92, 11.54], [-1.61, 4.59, 14.06], [-7.99, 0.91, 16.53], [-1.59, 6.43, 6.56], [-3.18, 7.35, 8.98], [-1.59, 6.43, 11.54], [-3.13, 7.4, 14.0], [-1.5, 6.44, 16.48], [-5.35, 5.48, 31.76], [-1.69, 8.13, 30.56], [-2.55, -0.71, 30.32], [-3.42, 5.15, 30.08], [-1.35, 1.37, 28.88], [-2.47, -0.57, 27.68], [-3.33, 5.29, 27.44], [-5.78, 4.72, 27.2], [-2.13, 7.38, 26.0], [-3.25, 5.44, 24.8], [-5.7, 4.86, 24.56], [-1.79, 0.62, 24.32], [-4.51, 6.92, 23.14], [-5.65, 4.96, 21.96], [-1.74, 0.71, 21.69], [-2.62, 6.55, 21.51], [-3.66, 4.55, 20.29], [-1.59, 0.97, 19.19], [-2.63, 6.85, 19.02], [-5.07, 6.0, 18.82], [-6.94, -0.95, 31.76], [-3.29, 1.7, 30.56], [-5.74, 1.13, 30.32], [-5.01, -1.28, 30.08], [-4.54, 3.21, 28.88], [-5.66, 1.27, 27.68], [-4.92, -1.14, 27.44], [-7.38, -1.71, 27.2], [-3.72, 0.95, 26.0], [-4.84, -0.99, 24.8], [-7.29, -1.57, 24.56], [-4.97, 2.46, 24.32], [-6.1, 0.52, 23.15], [-7.25, -1.44, 21.99], [-4.87, 2.54, 21.68], [-4.19, 0.11, 21.52], [-5.41, -1.79, 20.3], [-4.72, 2.68, 18.82], [-3.91, 0.24, 19.05], [-6.43, -0.08, 18.64], [-2.17, 3.64, 31.76], [-6.47, 3.54, 30.56], [-8.92, 2.97, 30.32], [-8.19, 0.56, 30.08], [-7.72, 5.05, 28.88], [-8.84, 3.11, 27.68], [-8.11, 0.7, 27.44], [-2.6, 2.89, 27.2], [-6.9, 2.78, 26.0], [-8.02, 0.84, 24.8], [-2.52, 3.03, 24.56], [-8.15, 4.29, 24.32], [-1.31, 5.11, 23.14], [-2.43, 3.13, 21.99], [-8.13, 4.41, 21.65], [-7.33, 2.04, 21.5], [-8.43, 0.12, 20.34], [-8.07, 4.61, 18.86], [-7.2, 2.28, 19.0], [-1.65, 4.49, 18.66]], "largest_force_eV_per_A": 0.052}, "run_times": ["structure search with the learned potential PET-MAD and D3 (100 atoms): 187 s on 16 vCPUs (AMD EPYC).", "r²SCAN+rVV10 relaxation of a slab in our DFT code, 6 runs (60 to 100 atoms): 348 to 3,817 s each on 16 vCPUs (AMD EPYC, Intel Xeon).", "r²SCAN+rVV10 single point of a slab in our DFT code, 2 runs (100 atoms): 826 to 1,185 s each on 60 vCPUs (AMD EPYC, Intel Xeon).", "r²SCAN+rVV10 relaxation of a slab in our DFT code (40 atoms): 584 s on 16 vCPUs (Intel Xeon).", "r²SCAN+rVV10 single point of a slab in our DFT code, 3 runs (40 to 60 atoms): 136 to 254 s each on 16 vCPUs (AMD EPYC, Intel Xeon)."]}